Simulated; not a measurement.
{"formula": "Na2Au2SeS", "space_group": "Amm2", "property": "Mössbauer parameters", "of": {"nucleus": "197Au"}, "method": {"name": "r²SCAN", "program": "dft", "known_error": "Those of linear gold(I) were 11 to 38% too small, and those of square-planar gold(III) up to 1.9 mm/s off, most of all where the measured one is near zero."}, "notes": ["Spin–orbit coupling is left out, which can move the gradients at and beside Au. In our tests it moved some heavy elements' by next to nothing, and Bi's in Bi₂Se₃ by over half.", "The line was fitted to shifts from −1.47 to +2.45 mm/s, so one outside that range may be further off.", "The remaining notes are on the crystal's structure and ground state.", "The gap in r²SCAN is typically 20 to 30% too narrow, by our tests."], "values": {"sites": {"Au": {"isomer_shift_mm_per_s": null, "quadrupole_splitting_mm_per_s": -5.68, "Vzz_1e21_V_per_m2": -53.1, "asymmetry": 0.23, "Vzz_axis": "along its bonds to S and Se"}}}, "structure": {"cell": {"a": 7.23, "b": 5.636, "c": 7.133}, "sites": [["Na", "2a", 0, 0, 0], ["Na", "2b", 0.5, 0, 0.263], ["Au", "4c", 0.2564, 0, 0.6401], ["Se", "2a", 0, 0, 0.419], ["S", "2b", 0.5, 0, 0.8504]], "relaxed_in": "r²SCAN", "starting_structure": "a calculated one from the Open Quantum Materials Database"}, "ground_state": {"method": "r²SCAN", "program": "dft", "energy_above_hull_meV_per_atom": 27, "magnetic_order": "none"}, "notes_on_the_results": {"notes": ["The parameters are for atoms at rest. Velocities are for the γ ray of 77.3 keV. The splitting has the sign of eQVzz, for the ground level's tabulated quadrupole moment Q of +547 mb (Stone, IAEA, INDC(NDS)-0833, 2021).", "At Au the isomer shift comes out as +3.20 mm/s.", "By Löwdin's projections in the DFT code, Au's d orbitals hold 9.71 electrons, and dxy + dx²−y² − (dxz + dyz)/2 − dz² is +0.24, with z along the axis of Vzz. These counts move charge from anions to cations, so they compare only between sites with like neighbours, and to about 0.03 electron. A positive imbalance makes Vzz more positive, but uneven p orbitals, which aren't counted, often outweigh it.", "The isomer shift is against a source in Pt, from the density at the nucleus by a straight line that is fitted to the measured shifts of 12 sites. It misses those by nearly a fifth of their range, so the shift isn't given as a value."]}, "run_times": {"this_property": ["r²SCAN single point with electric field gradients (6 atoms, 256 k-points): 38 s on 4 vCPUs (Intel Xeon).", "r²SCAN single point (6 atoms, 256 k-points): 21 s on 4 vCPUs (Intel Xeon).", "Together these used 3.9 vCPU-minutes."]}}